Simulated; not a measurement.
{"formula": "Zr2In9", "space_group": "P-3m1", "property": "optical response and colour of a metal", "method": {"name": "r²SCAN", "program": "dft", "known_error": "In our tests on 21 metals, its reflectance near 633 nm missed the measured one by 4 percentage points in the median, but by 19 to 28 in copper, TiN and AuAl₂, and in an earlier test by 38 in VN."}, "notes": ["The spectrum is that of independent particles, without local fields or spin–orbit coupling. The free electrons' damping isn't calculated, but taken as 0.1 eV. The transitions between bands are smeared by 0.1 eV, and their lifetimes, which would smooth peaks and dips, are left out.", "A reflectance is a flat surface's at normal incidence, and the colour is that of its mirror reflection in daylight. They and ε are means over polarisations. The film is free-standing and has that mean ε, and the sunlight is AM1.5G. The sphere is far smaller than the wavelength, and a value for a range is a mean over photon energy.", "The lowest plasmon is taken as the first energy at which ε₁ rises through zero with an ε₂ under 2, or under 5 if that zero is sharp. The strongest peak of energy loss can lie far higher. Over 8 eV ε₁ often grazes zero, so the plasmon can be many eV wide, and another zero could have counted. Its energy hasn't been tested against measurement."], "structure": {"cell": {"a": 6.251, "c": 7.83}, "sites": [["Zr", "2d", "1/3", "2/3", 0.3223], ["In", "3e", 0.5, 0, 0], ["In", "6i", 0.1641, 0.8359, 0.6712]], "relaxed_in": "r²SCAN", "starting_structure": "a guess, made by putting other elements into another crystal's structure, and relaxing or resizing it with learned potentials"}, "values": {"unscreened_plasma_energy_of_free_electrons_eV": 4.51, "polarisation_of_plasmon_and_onset": "none, as they are those of the mean ε", "lowest_plasmon_eV": 12.29, "interband_onset_eV": null, "reflectance_percent": {"450 nm": 61, "550 nm": 65, "633 nm": 65, "650 nm": 65}, "permittivity_at_633_nm": {"ε1": -7.3, "ε2": 32}, "interband_ε2": {"0.5 eV": 64, "0.75 eV": 51, "1 eV": 37, "1.25 eV": 34, "1.5 eV": 37, "2 eV": 30, "3 eV": 17, "5 eV": 7.8}, "plasmonic_quality_−ε1/ε2_at_633_nm": 0.23, "colour_CIELAB": {"L*": 84, "a*": -1, "b*": 3, "C*": 3}, "sunlight_absorbed_by_an_opaque_piece_percent": 35, "daylight_through_a_10_nm_film_percent": 15, "width_of_hyperbolic_range_eV": 0.0, "absorption_of_a_small_sphere_in_water_um2_per_um3": {"400 to 700 nm": 12, "700 to 1350 nm": 4.0}, "mean_interband_ε2_from_800_to_2500_nm": 43}, "ground_state": {"method": "r²SCAN", "program": "dft", "energy_above_hull_meV_per_atom": 24, "magnetic_order": "none"}, "notes_on_the_results": {"notes": ["The mean ε₁ first rises through zero at 1.26 eV, but with an ε₂ of 35 that is too damped to count as a plasmon. The lowest zero that is sharp, or has little loss, is the plasmon at 12.29 eV.", "The mean ε₂ of the transitions between bands is already over 1 at 0.3 eV, the lowest energy that is looked at, so no onset is given. A clear window, in which it stays under 1 just above the plasmon, is looked for only where the plasmon lies under 5 eV.", "At 633 nm, depending on the polarisation, it reflects 64% across c and 67% along c, a contrast of 3 points.", "The absorption of a small sphere of it in water has no strong, clear peak between 0.5 and 5 eV, but rises to 56 μm² per μm³ by 5 eV. The sphere's plasmon needs ε₁ near −3.5 and a small ε₂.", "From 1.42 eV to 1.50 eV, ε₁ is negative for one polarisation and positive for another. But to count as hyperbolic it has to be larger in size than ε₂ in both, and no such range is 0.05 eV wide. Within that stretch it comes nearest at 1.46 eV, where ε is 1.0 + 36i across c and −1.6 + 43i along c."]}, "run_times": {"this_property": ["r²SCAN single point with independent-particle optics (11 atoms, 288 k-points, 157 bands, k·p interpolation between the k-points): 98 s on 4 vCPUs (AMD EPYC)."]}}